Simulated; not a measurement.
{"formula": "AgBiSBr2", "space_group": "Cmcm", "property": "spin–orbit splittings at the band edges", "method": {"name": "r²SCAN with spin–orbit coupling", "program": "dft", "known_error": "In our tests on 11 semiconductors with no atom heavier than tellurium, r²SCAN's split-off energies were typically 5% under the measured ones (in Carrier and Wei, arXiv:cond-mat/0403409), while its gaps are usually too narrow, and its spin splittings have had only one test against measurement (Sakano et al., arXiv:1205.3005)."}, "notes": ["The bands, and so the gap, were made self-consistent with spin–orbit coupling, with no atom moved.", "The crystal has an inversion, which with time reversal keeps every level twofold, so no band's spins are split.", "Coordinates of k are in the reciprocal axes of the conventional cell.", "The remaining notes are on the crystal's structure and ground state.", "The ground state's two gaps alone don't show whether spin–orbit coupling has inverted the bands.", "r²SCAN+rVV10 puts Cu's and Ag's filled d levels too high, so such a compound's gap is typically 1 to 2 eV too narrow, and can close.", "With spin–orbit coupling a gap in r²SCAN+rVV10 is usually too narrow, unless the bands are inverted, so it needn't be nearer the real one than the gap without."], "caution": "Some of these results are doubtful; see the notes after them.", "values": {"r²SCAN_gap_without_the_coupling_eV": 0.8, "r²SCAN_gap_with_the_coupling_eV": 0.46, "valence_top_at": "zone-boundary point k = (0, 1, 0)", "conduction_bottom_at": "near k = (0, 0.83, 0)", "valence_spin_splitting_meV": 0, "valence_spin_splitting_coefficient_α_eV_Å": 0, "conduction_spin_splitting_meV": 0, "conduction_spin_splitting_coefficient_α_eV_Å": 0}, "structure": {"cell": {"a": 4.048, "b": 13.956, "c": 9.139}, "sites": [["Ag", "4a", 0, 0, 0], ["Bi", "4c", 0, 0.2979, 0.25], ["S", "4c", 0, 0.923, 0.25], ["Br", "8f", 0, 0.3492, 0.5641]], "relaxed_in": "r²SCAN+rVV10", "starting_structure": "a calculated one, made by putting other elements into a structure from the Materials Project or the Crystallography Open Database and relaxing it with the learned potential PET-OMat"}, "ground_state": {"method": "r²SCAN+rVV10", "program": "dft", "energy_above_hull_meV_per_atom": 0, "magnetic_order": "none"}, "notes_on_the_results": {"notes": ["In so narrow a gap the coupling may have inverted the bands, which this calculation doesn't check.", "Without the coupling, neither edge is a threefold level that lies clear of the other bands, so no split-off energy is given."]}, "run_times": {"this_property": ["r²SCAN single point, 2 runs (10 atoms): 8 s (40 k-points) and 9 s (144 k-points) on 4 vCPUs (Intel Xeon 6975P-C).", "r²SCAN single point with band energies, 3 runs (10 atoms, 96 k-points): from 7 s (bands at 7 k-points) to 27 s (bands at 118 k-points) on 4 vCPUs, summing to 43 s.", "r²SCAN+SOC single point with band energies (10 atoms, 81 k-points, with a search for the band edges over many further k-points): 10 s on 16 vCPUs (AMD EPYC).", "Together these used 6.7 vCPU-minutes."]}}